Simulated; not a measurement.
{"fragment": "AlBrCl2", "formula": "AlBrCl2", "face": "Al₃Sc(111)", "about": "Part of a network of reactions for the thermal atomic layer deposition of Al3Sc on itself. The slab was cut from the crystal at rev-vdW-DF2's lattice (a = 4.094 Å), and is 7.3 Å thick, with its lowest 50% of atoms held and Al and Sc outermost. In rev-vdW-DF2 it had the lowest surface energy of 9 endings of 5 low-index faces that aren't polar, each in its smallest cell, at chemical potentials midway between those of the film's equilibria with its two neighbouring solids. In rev-vdW-DF2's tests of this slab with Cl, CO and an adatom, a finer k-mesh than the energies' moved an energy of adsorption by up to 0.03 eV (2.3%), a wider cell (where the site was the same) by 0.04 eV (2.8%), and more held layers by 0.11 eV (7.6%), where the percentages are of those energies' mean size.", "method": "Plane-wave PAW DFT. rev-vdW-DF2 made the structures and vibrations, from starts that learned potentials proposed, and r²SCAN+rVV10, optB88-vdW and RPBE are single points on those structures. optB88-vdW is close kin to rev-vdW-DF2, so their agreement shows little, and RPBE has no dispersion, so it binds large fragments too weakly. A star marks what is adsorbed. Each fragment is alone in its cell on a clean face, where a film that grows is crowded and rough. Energies are electronic, with no zero-point energy unless they say so. The slab is Al48Sc16, with its lowest 32 atoms held, in a cell of 1.16 nm² by 25 Å, with a dipole correction. Its k-mesh is 2×2 shifted for structures and 3×3 shifted for energies, which are extrapolated from a Gaussian smearing of 0.2 eV. Each energy had a search for lower electronic states. rev-vdW-DF2's also tested for a magnet, and the other methods have spin only where it found one. Free molecules and solids were relaxed in rev-vdW-DF2 too, in cells and meshes of their own, and each method has one cutoff for them and the slab. Atoms count as bonded within 1.22 times the sum of their covalent radii plus 0.1 Å, and hollows of different stacking aren't told apart. Wavenumbers are with the slab held still, so by the reduced mass the stretch of a bond to one of its atoms is too low, by up to about half where that atom is much the lighter.", "search": "The learned potential PET-MAD relaxed 112 starts, which were made by docking it at random sites. It then tried 64 changes to the lowest. Another learned potential relaxed 144 more starts. DFT relaxed 5 of the proposed structures.", "known_errors": ["Against 9 binding energies of H, O and small molecules on Ru, Rh and Ir, derived from measurements, the mean absolute error was 0.33 eV (29% of the mean size) in rev-vdW-DF2, 0.49 (43%) in r²SCAN+rVV10, 0.33 (29%) in optB88-vdW and 0.29 (25%) in RPBE. In rev-vdW-DF2, all of them were too strong. RPBE's error is mostly that of NH₃ and two alkanes, which it binds too weakly or not at all. In rev-vdW-DF2, 7 differences between them of over 0.2 eV (0.61 on average) were 25% off, and 100% had the right sign. So rev-vdW-DF2 missed our pass mark (0.2 eV and 25%, with differences under 50% off and 85% right in sign). Trends between faces are barely tested. No measured case had a halogen, a precursor or a large ligand, or was on Mo or a compound.", "In all 26 whole reactions that were checked against tabulated enthalpies (of metal halides, carbonyls and RuO₄), all four methods put the way from the gaseous precursor to the film too far uphill, by a mean 1.6 to 1.9 eV a molecule (47% to 57% of the mean size). Their spread doesn't show this error, and how it's shared among the steps is unknown.", "A random 75 early fragments were searched again, about three times as hard and from another seed. In rev-vdW-DF2 that found a state over 0.1 eV lower (3% of a mean formation energy) in 6 of them, by at most 0.8 eV. The larger ones among them had had about 50 to 65 starts on PET-MAD, where later ones have 112."], "first_starts_that_became_something_else_on_PET-MAD": {"AlBrCl* + Cl*": 4, "AlCl2* + Br*": 2, "Al* + Br* + 2 Cl*": 1, "AlCl* + Br* + Cl*": 1}, "adsorption_energy_eV": {"reaction": "AlBrCl2(g) → AlBrCl2*", "rev-vdW-DF2": -1.96, "r²SCAN+rVV10": -2.01, "optB88-vdW": -2.0, "RPBE": -1.03, "range": "0.98 eV, 56% of their mean size (0.05 eV without RPBE)", "signs": "agree"}, "formation_energy_eV": {"reaction": "Al(solid) + HBr(g) + 2 HCl(g) → AlBrCl2* + 1.5 H2(g)", "rev-vdW-DF2": -4.96, "r²SCAN+rVV10": -5.14, "optB88-vdW": -5.27, "RPBE": -3.93, "range": "1.34 eV, 28% of their mean size (0.31 eV without RPBE)", "signs": "agree"}, "desorption": {"about": "Whole, by detailed balance with an ideal gas, assuming that every collision sticks with no barrier, on 15 sites a nm². It may react sooner. The adsorbate's atoms vibrate harmonically on a rigid slab, with imaginary modes and those under 50 cm⁻¹ raised to that, which understates the entropy of what is loosely bound.", "°C": [200, 300, 400], "rev-vdW-DF2_zero_point_change_on_adsorbing_eV": 0.0, "free_energy_of_adsorption_at_10_Pa_eV": {"rev-vdW-DF2": [-0.7, -0.45, -0.2], "r²SCAN+rVV10": [-0.75, -0.5, -0.26], "optB88-vdW": [-0.73, -0.48, -0.24], "RPBE": [0.23, 0.48, 0.73]}, "log10_rate_constant_per_s": {"rev-vdW-DF2": [-3.7, -0.2, 2.2], "r²SCAN+rVV10": [-4.2, -0.7, 1.8], "optB88-vdW": [-4.0, -0.5, 1.9], "RPBE": [6.2, 8.0, 9.1], "range": [10.4, 8.7, 7.3], "range_without_RPBE": [0.5, 0.5, 0.4]}}, "in_rev-vdW-DF2": {"bonded": "Al to 2 Al and 1 Sc; Br to 1 Al and 1 Sc; Cl to 1 Sc", "bonds_to_the_slab_Å": {"Al1–Al(s)": [2.62, 3.02], "Al1–Sc(s)": [3.11], "Br2–Sc(s)": [2.9], "Br2–Al(s)": [3.0], "Cl3–Sc(s)": [2.65]}, "own_bonds_Å": {"Al1–Br2": 2.56, "Al1–Cl3": 2.24, "Al1–Cl4": 2.13}, "bader_charge_e": -1.02, "bader_charges_e": {"Al1": 1.34, "Br2": -0.75, "Cl3": -0.81, "Cl4": -0.8}, "work_function_eV": {"clean": 4.43, "with_it": 5.04}, "d_band_centre_of_the_bonded_atoms_when_clean_eV": 1.95, "largest_move_of_a_slab_atom_Å": 0.25, "wavenumbers_cm-1": "34 43 46 57 77 83 112 148 180 239 365 492", "poses_and_their_eV_above_it_on_the_structures_mesh": [["Al to 2 Al and 1 Sc; Br to 1 Al and 1 Sc; Cl to 1 Sc", 0.0], ["Al to 2 Al and 1 Sc; Br to 1 Al and 1 Sc; Cl to 1 Sc", 0.02], ["Al to 2 Al and 1 Sc; Br to 1 Sc; Cl to 1 Sc", 0.1], ["Al to 2 Al and 1 Sc; Cl to 1 Sc", 0.14], ["Al to 3 Al; Br to 1 Sc; Cl to 1 Sc (×2)", 0.22]], "structure_Å": "Al1 0.00 0.00 2.19; Br2 1.96 -1.63 2.38; Cl3 0.63 2.10 2.65; Cl4 -1.22 -0.66 3.81; Sc(s) 0.27 2.21 0.02; Al(s) -1.23 -0.31 -0.10; Al(s) 1.78 -0.18 -0.24; Sc(s) 3.10 -2.74 -0.05"}, "run_times": ["a search for a fragment's poses with the learned potential PET-MAD (68 atoms): 334 s on 16 vCPUs (AMD EPYC).", "relaxations with a learned potential, and not DFT (68 atoms): 19 s on one shared H100.", "rev-vdW-DF2 relaxation of a slab, 6 runs (64 to 68 atoms): 17 to 71 s each on 16 vCPUs (AMD EPYC).", "rev-vdW-DF2 single point on a slab, with a search for lower electronic states, 3 runs (64 to 68 atoms): 14 to 118 s each on 16 vCPUs (AMD EPYC).", "r²SCAN+rVV10 single point on a slab, with a search for lower electronic states, 2 runs (64 to 68 atoms): 59 to 85 s each on 16 vCPUs (AMD EPYC).", "optB88-vdW single point on a slab, with a search for lower electronic states, 2 runs (64 to 68 atoms): 23 to 31 s each on 16 vCPUs (AMD EPYC).", "RPBE single point on a slab, with a search for lower electronic states, 2 runs (64 to 68 atoms): 12 to 16 s each on 16 vCPUs (AMD EPYC).", "rev-vdW-DF2 force constants of an adsorbate by finite differences in the DFT code (68 atoms): 157 s on 16 vCPUs (AMD EPYC)."]}